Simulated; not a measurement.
{"formula": "CaRh6Si4", "space_group": "P-6m2", "property": "optical response and colour of a metal", "method": {"name": "r²SCAN", "program": "dft", "known_error": "In our tests on 21 metals, its reflectance near 633 nm missed the measured one by 4 percentage points in the median, but by 19 to 28 in copper, TiN and AuAl₂, and in an earlier test by 38 in VN."}, "notes": ["The spectrum is that of independent particles, without local fields or spin–orbit coupling. The free electrons' damping isn't calculated, but taken as 0.1 eV. The transitions between bands are smeared by 0.1 eV, and their lifetimes, which would smooth peaks and dips, are left out.", "A reflectance is a flat surface's at normal incidence, and the colour is that of its mirror reflection in daylight. They and ε are means over polarisations. The film is free-standing and has that mean ε, and the sunlight is AM1.5G. The sphere is far smaller than the wavelength, and a value for a range is a mean over photon energy.", "The lowest plasmon is taken as the first energy at which ε₁ rises through zero with an ε₂ under 2, or under 5 if that zero is sharp. The strongest peak of energy loss can lie far higher. Over 8 eV ε₁ often grazes zero, so the plasmon can be many eV wide, and another zero could have counted. Its energy hasn't been tested against measurement."], "values": {"unscreened_plasma_energy_of_free_electrons_eV": 3.38, "least_unscreened_plasma_energy_over_polarisations_eV": 3.32, "polarisation_of_plasmon_and_onset": "none, as they are those of the mean ε", "lowest_plasmon_eV": 19.62, "interband_onset_eV": null, "reflectance_percent": {"450 nm": 49, "550 nm": 54, "633 nm": 53, "650 nm": 53}, "permittivity_at_633_nm": {"ε1": 3.1, "ε2": 22}, "interband_ε2": {"0.5 eV": 36, "0.75 eV": 31, "1 eV": 32, "1.25 eV": 29, "1.5 eV": 26, "2 eV": 21, "3 eV": 13, "5 eV": 7.4}, "colour_CIELAB": {"L*": 78, "a*": -2, "b*": 4, "C*": 4}, "sunlight_absorbed_by_an_opaque_piece_percent": 46, "daylight_through_a_10_nm_film_percent": 22, "width_of_hyperbolic_range_eV": 0.0, "absorption_of_a_small_sphere_in_water_um2_per_um3": {"400 to 700 nm": 15, "700 to 1350 nm": 4.5}, "mean_interband_ε2_from_800_to_2500_nm": 31}, "structure": {"cell": {"a": 6.981, "c": 3.75}, "sites": [["Ca", "1a", 0, 0, 0], ["Rh", "3j", 0.5333, 0.4667, 0], ["Rh", "3k", 0.1988, 0.8012, 0.5], ["Si", "1c", "1/3", "2/3", 0], ["Si", "3k", 0.7986, 0.2014, 0.5]], "relaxed_in": "r²SCAN", "starting_structure": "a calculated one from the Open Quantum Materials Database"}, "ground_state": {"method": "r²SCAN", "program": "dft", "energy_above_hull_meV_per_atom": 0, "magnetic_order": "none"}, "notes_on_the_results": {"notes": ["The free electrons' plasma energy is 3.38 eV (3.3 across c and 3.5 along c). The mean ε₁ first rises through zero at 0.61 eV, but with an ε₂ of 38 that is too damped to count as a plasmon. The lowest zero that is sharp, or has little loss, is the plasmon at 19.62 eV. By axis, the lowest plasmons are: none under 8 eV (a zero at 0.48 eV is too damped) across c and 7.89 eV (a zero at 0.77 eV is too damped) along c.", "The mean ε₂ of the transitions between bands is already over 1 at 0.3 eV, the lowest energy that is looked at, so no onset is given. A clear window, in which it stays under 1 just above the plasmon, is looked for only where the plasmon lies under 5 eV.", "At 633 nm, depending on the polarisation, it reflects 55% across c and 50% along c, a contrast of 5 points.", "The absorption of a small sphere of it in water has no strong, clear peak between 0.5 and 5 eV, but rises to 51 μm² per μm³ by 5 eV. The sphere's plasmon needs ε₁ near −3.5 and a small ε₂.", "From 4.98 eV to 6.61 eV, ε₁ is negative for one polarisation and positive for another, and that is the widest of several such stretches. But to count as hyperbolic it has to be larger in size than ε₂ in both, and no such range is 0.05 eV wide. Within that stretch it comes nearest at 5.92 eV, where ε is 1.6 + 7.0i across c and −1.5 + 6.6i along c."]}, "run_times": {"this_property": ["r²SCAN single point with independent-particle optics (11 atoms, 588 k-points, 150 bands, k·p interpolation between the k-points): 2.1 min on 4 vCPUs (AMD EPYC)."]}}